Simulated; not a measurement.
{"material": "amorphous SiO₂/largely crystalline HfO₂ with an oxide layer of 75% P and 25% Al", "family": "dipole layers between amorphous silica and largely crystalline hafnia", "design": {"dopant": "P", "codopant": "Al", "share": 25}, "added_cations_1e14_per_cm2": {"Al": 1.81, "P": 5.44}, "method": "Learned potentials made this structure. NEP89 quenched the two films, and PET-MAD relaxed them, and then, with every mass set to 25 u, melted the middle of the stack at 5000 K, held it at 3200 K for 4.5 ps, cooled it to 1400 K in 9 ps and then to 100 K, and relaxed it. r²SCAN at 500 eV (PAW, Γ point, dipole correction) then relaxed it for up to 12 steps, towards 0.12 eV/Å. Atoms tagged 0 stayed where the potentials put them, and those tagged 2 moved as one body. The undoped stacks' and crystalline oxides' values were calculated beforehand in the DFT code, with the same PAW files. A threshold shift is the vacuum step of a blank, which is the same stack with a layer of HfO₂, less this stack's. In trials with P alone, no chain of bonds joined the silica to the hafnia in 3 of 16 cells. The shift of such a cell is that of two separate faces with the oxide between them, and not of a bonded gate stack.", "check_against_measurements": "This method missed its check: for six elements, differences between mean shifts were 0.32 V off, where 0.25 was allowed and predicting no change gives 0.44. That supports a large change's direction, and not its size. The other quantities are unchecked. Measured with Al alone, in other stacks: +40 mV for each 10¹⁴/cm² (Suarez-Segovia et al., IEEE Electron Device Letters), and +0.12 V for 0.56 nm of its oxide (Zheng et al., IEEE Transactions on Electron Devices, 2022). No measured shift was compared for P.", "limits": "There is no silicon channel, gate metal or fixed charge, and the layer was put at the interface by hand. The potentials have no explicit long-range electrostatics. PET-MAD's energies favour large dipoles more than r²SCAN's do, so it probably exaggerates differences between layers. The slab's free faces can set its gap. The melt's height is fixed by an assumed volume for each oxide, which the added thickness mostly repeats.", "note": "This is one small glass. Its step scatters from glass to glass by 0.6 to 1.2 V, depending on the layer, so only the mean of many is a prediction. A state's shares are as the DFT code divides it among the atoms, and another division would give other shares.", "zero_of_the_shifts": "The blank only adds HfO₂ to HfO₂, which should shift nothing, yet its vacuum step lies 0.26 ± 0.05 V from that of the stack with no layer, for an unknown cause. So the zero of these shifts is unsure by about that much, and those from the blank were mostly more negative than the measured ones.", "threshold_shift_of_all_cells_V": {"mean": -0.291, "standard_error": 0.093, "cells": 126, "mean_from_the_stack_with_no_layer": -0.027}, "r2SCAN": {"vacuum_step_hafnia_less_silica_eV": -2.02, "slab_gap_eV": 2.872, "highest_filled_state_shares": {"O": 0.95, "Si": 0.0, "Hf": 0.01, "Al": 0.0, "P": 0.04}, "lowest_empty_state_shares": {"O": 0.4, "Si": 0.0, "Hf": 0.6, "Al": 0.0, "P": 0.01}, "threshold_shift_V": 0.179, "largest_force_left_eV_per_angstrom": 0.078, "dopants": {"Al": {"effective_coordination_number": 3.92, "oxygen_bond_angstrom": 1.767, "share_of_its_oxygens_on_Si": 0.25, "share_of_its_oxygens_on_Hf": 0.12}, "P": {"effective_coordination_number": 3.93, "oxygen_bond_angstrom": 1.54, "share_of_its_oxygens_on_Si": 0.17, "share_of_its_oxygens_on_Hf": 0.58}}, "Si_O_Si_bridges": 45, "oxygens_on_one_Si": 6, "O_O_bonds": 0}, "structure_from_the_learned_potentials": {"cell_angstrom": [10.5, 10.5, 30.0], "elements": "O Si O Si O O Si Si O Si O Si O O O O Si O O O O Si Si O O O Si O O O O O Si O O O O Si O O O O Si O O Si Si Si O O O Si O O Si O O O O O O Si Si O O O O O Si Si Si Si O Hf O O Hf O O O Hf Hf O O O Hf O Hf O Hf O O Hf O O O O Hf O O O O O Hf Hf O O Hf Hf O O Hf Hf O Hf O O Hf O O O O O O O O Hf O Hf O Hf O O O O O O Hf O O O Hf Hf Hf Al P O P P O Al O O O O O O O O P O P O P O O O O O O", "tags": "00111000011111000101011110011001010101110110101111110011011000000000001111222222211212111121222212111111212122222222212111122221112212121111211111111111111111111111111111", "positions_angstrom": [[10.264, 2.8, 5.42], [2.263, 7.018, 6.964], [1.649, 7.937, 13.39], [6.977, 10.487, 12.158], [3.414, 7.559, 11.311], [3.798, 2.827, 8.209], [10.419, 5.594, 7.46], [8.931, 3.667, 5.929], [3.517, 6.931, 5.961], [3.152, 8.164, 12.859], [4.068, 0.946, 10.036], [4.441, 2.517, 9.635], [7.859, 4.154, 11.536], [6.332, 10.085, 10.734], [2.628, 7.058, 8.545], [5.298, 7.05, 7.785], [6.586, 6.3, 8.377], [9.249, 2.796, 19.08], [7.691, 7.498, 8.442], [8.927, 6.408, 10.443], [1.378, 5.684, 6.781], [0.775, 1.791, 11.655], [4.318, 0.315, 13.686], [8.953, 2.43, 9.802], [0.541, 0.351, 10.921], [4.754, 1.205, 6.268], [3.985, 2.627, 6.605], [6.049, 2.114, 9.552], [1.56, 1.696, 13.066], [5.816, 10.239, 8.238], [1.142, 0.468, 6.05], [3.479, 9.795, 12.751], [9.658, 3.0, 8.49], [3.979, 1.926, 13.608], [2.437, 2.69, 6.056], [2.648, 4.111, 12.681], [10.167, 6.987, 8.236], [7.606, 5.68, 11.038], [4.02, 3.746, 10.564], [5.898, 0.162, 13.318], [7.506, 3.908, 5.142], [1.168, 8.202, 10.413], [5.618, 0.498, 9.643], [3.308, 9.922, 7.36], [9.926, 2.562, 12.131], [5.055, 7.336, 6.198], [0.455, 9.568, 9.91], [9.067, 7.533, 9.275], [6.46, 5.692, 9.884], [7.686, 1.424, 11.944], [9.403, 9.046, 9.748], [2.512, 4.124, 11.072], [1.452, 8.335, 6.456], [1.031, 9.946, 8.457], [2.344, 7.102, 10.172], [1.564, 2.845, 10.665], [5.306, 8.948, 5.974], [1.978, 5.534, 10.512], [4.205, 7.473, 13.865], [5.923, 6.235, 5.332], [10.247, 4.506, 8.642], [1.723, 9.815, 7.035], [6.281, 4.722, 5.904], [6.855, 5.044, 7.393], [4.933, 3.802, 5.976], [8.547, 2.899, 7.312], [9.44, 5.187, 6.239], [0.447, 2.175, 7.905], [0.943, 2.064, 6.335], [4.836, 10.209, 6.933], [2.612, 2.799, 13.639], [8.528, 2.672, 11.35], [3.811, 7.877, 20.94], [7.576, 9.388, 19.476], [0.631, 6.401, 24.794], [0.626, 8.843, 24.856], [9.381, 2.455, 24.433], [2.377, 6.45, 22.835], [4.127, 6.4, 24.792], [2.378, 1.203, 22.851], [2.377, 7.696, 24.424], [3.915, 3.735, 19.362], [9.444, 5.314, 19.2], [9.378, 9.175, 23.042], [5.6, 6.147, 16.212], [5.88, 2.455, 24.433], [4.032, 2.348, 20.902], [6.064, 1.611, 20.721], [7.952, 9.186, 12.473], [2.283, 6.27, 20.687], [5.875, 6.454, 22.835], [0.985, 4.543, 16.917], [0.63, 5.038, 23.317], [2.378, 3.921, 23.036], [7.629, 8.843, 24.858], [0.629, 3.6, 24.852], [5.898, 3.299, 19.568], [9.378, 7.699, 24.426], [0.673, 2.548, 20.695], [4.153, 5.248, 21.044], [7.782, 2.666, 21.079], [7.477, 5.352, 21.049], [2.427, 2.379, 18.88], [9.371, 1.488, 20.717], [4.128, 10.29, 23.334], [0.686, 10.478, 21.058], [9.381, 6.451, 22.839], [9.228, 6.58, 20.7], [7.63, 10.291, 23.336], [5.88, 3.926, 23.038], [7.63, 1.158, 24.81], [2.379, 2.453, 24.434], [0.628, 10.29, 23.334], [9.382, 3.921, 23.034], [7.632, 5.037, 23.315], [0.632, 1.156, 24.81], [4.126, 8.841, 24.854], [0.632, 3.548, 18.637], [4.13, 1.155, 24.809], [7.84, 0.051, 21.256], [5.662, 6.04, 18.799], [7.344, 7.813, 14.444], [2.181, 4.82, 19.344], [5.88, 9.179, 23.046], [7.632, 3.6, 24.848], [5.879, 1.207, 22.851], [5.878, 7.697, 24.424], [5.384, 8.735, 19.468], [7.789, 4.066, 19.396], [6.601, 0.594, 19.178], [4.128, 5.037, 23.317], [2.377, 9.176, 23.043], [9.586, 8.411, 20.024], [9.379, 1.202, 22.853], [7.375, 7.811, 20.803], [7.627, 6.403, 24.788], [9.462, 0.264, 18.92], [2.303, 1.367, 20.649], [0.513, 5.622, 21.298], [1.558, 7.499, 19.392], [4.128, 3.598, 24.85], [8.151, 8.904, 16.043], [0.738, 9.229, 19.348], [5.742, 6.735, 20.677], [4.174, 7.001, 15.523], [7.977, 7.717, 13.086], [4.038, 10.446, 15.22], [10.093, 0.555, 17.431], [4.711, 9.813, 16.514], [4.562, 4.263, 17.493], [0.258, 7.319, 14.232], [9.406, 7.227, 13.029], [2.862, 5.834, 15.82], [2.172, 3.508, 15.052], [4.371, 0.158, 17.673], [7.113, 4.569, 17.484], [4.469, 10.352, 21.186], [0.676, 5.597, 14.664], [7.96, 8.336, 17.862], [1.667, 4.918, 15.6], [9.009, 0.278, 16.414], [4.116, 9.22, 20.184], [0.686, 9.96, 17.474], [5.745, 5.243, 17.417], [6.208, 9.674, 16.154], [7.117, 6.719, 12.23], [0.231, 1.915, 17.328], [4.078, 8.387, 16.586], [9.881, 8.157, 15.476], [2.819, 9.841, 19.607]]}, "structure_after_r2SCAN": {"cell_angstrom": [10.5, 10.5, 30.0], "elements": "O Si O Si O O Si Si O Si O Si O O O O Si O O O O Si Si O O O Si O O O O O Si O O O O Si O O O O Si O O Si Si Si O O O Si O O Si O O O O O O Si Si O O O O O Si Si Si Si O Hf O O Hf O O O Hf Hf O O O Hf O Hf O Hf O O Hf O O O O Hf O O O O O Hf Hf O O Hf Hf O O Hf Hf O Hf O O Hf O O O O O O O O Hf O Hf O Hf O O O O O O Hf O O O Hf Hf Hf Al P O P P O Al O O O O O O O O P O P O P O O O O O O", "tags": "00111000011111000101011110011001010101110110101111110011011000000000001111222222211212111121222212111111212122222222212111122221112212121111211111111111111111111111111111", "positions_angstrom": [[10.264, 2.8, 5.42], [2.263, 7.018, 6.964], [1.829, 7.748, 13.364], [7.073, 10.411, 12.147], [3.547, 7.528, 11.286], [3.798, 2.827, 8.209], [10.419, 5.594, 7.46], [8.931, 3.667, 5.929], [3.517, 6.931, 5.961], [3.336, 8.015, 12.881], [4.087, 0.927, 10.041], [4.468, 2.494, 9.621], [7.902, 4.113, 11.525], [6.36, 10.054, 10.744], [2.628, 7.058, 8.545], [5.298, 7.05, 7.785], [6.586, 6.3, 8.377], [9.69, 2.544, 19.103], [7.691, 7.498, 8.442], [8.946, 6.381, 10.427], [1.378, 5.684, 6.781], [0.829, 1.779, 11.657], [4.484, 0.197, 13.784], [8.992, 2.4, 9.804], [0.582, 0.343, 10.922], [4.754, 1.205, 6.268], [3.985, 2.627, 6.605], [6.074, 2.086, 9.547], [1.639, 1.651, 13.054], [5.816, 10.239, 8.238], [1.142, 0.468, 6.05], [3.641, 9.647, 12.894], [9.658, 3.0, 8.49], [4.074, 1.784, 13.659], [2.437, 2.69, 6.056], [2.782, 4.022, 12.703], [10.167, 6.987, 8.236], [7.64, 5.641, 11.033], [4.08, 3.727, 10.557], [6.048, 0.069, 13.357], [7.506, 3.908, 5.142], [1.265, 8.22, 10.441], [5.639, 0.474, 9.656], [3.308, 9.922, 7.36], [9.976, 2.532, 12.142], [5.055, 7.336, 6.198], [0.501, 9.55, 9.921], [9.071, 7.524, 9.274], [6.482, 5.688, 9.892], [7.757, 1.36, 11.93], [9.452, 9.013, 9.783], [2.587, 4.106, 11.097], [1.452, 8.335, 6.456], [1.031, 9.946, 8.457], [2.416, 7.097, 10.187], [1.609, 2.852, 10.687], [5.306, 8.948, 5.974], [2.056, 5.533, 10.571], [4.386, 7.27, 13.862], [5.923, 6.235, 5.332], [10.247, 4.506, 8.642], [1.723, 9.815, 7.035], [6.281, 4.722, 5.904], [6.855, 5.044, 7.393], [4.933, 3.802, 5.976], [8.547, 2.899, 7.312], [9.44, 5.187, 6.239], [0.447, 2.175, 7.905], [0.943, 2.064, 6.335], [4.836, 10.209, 6.933], [2.737, 2.694, 13.638], [8.58, 2.632, 11.354], [4.273, 7.638, 21.02], [8.019, 9.137, 19.523], [1.088, 6.167, 24.847], [1.083, 8.609, 24.909], [9.838, 2.221, 24.486], [2.834, 6.216, 22.889], [4.583, 6.166, 24.846], [2.835, 0.969, 22.905], [2.834, 7.462, 24.478], [4.376, 3.487, 19.408], [9.881, 5.069, 19.261], [9.834, 8.941, 23.096], [5.873, 5.923, 16.254], [6.337, 2.221, 24.486], [4.479, 2.104, 20.962], [6.523, 1.365, 20.772], [8.055, 9.101, 12.439], [2.735, 6.013, 20.739], [6.331, 6.22, 22.888], [1.278, 4.386, 16.997], [1.087, 4.804, 23.371], [2.835, 3.687, 23.089], [8.086, 8.609, 24.911], [1.085, 3.366, 24.905], [6.351, 3.042, 19.609], [9.835, 7.465, 24.479], [1.121, 2.297, 20.742], [4.61, 4.993, 21.124], [8.243, 2.439, 21.12], [7.91, 5.105, 21.068], [2.886, 2.132, 18.939], [9.82, 1.252, 20.768], [4.585, 10.056, 23.387], [1.125, 10.229, 21.114], [9.838, 6.217, 22.892], [9.669, 6.326, 20.752], [8.086, 10.057, 23.389], [6.336, 3.692, 23.092], [8.086, 0.924, 24.864], [2.836, 2.219, 24.487], [1.085, 10.056, 23.388], [9.839, 3.687, 23.087], [8.088, 4.803, 23.368], [1.088, 0.922, 24.863], [4.583, 8.607, 24.907], [1.079, 3.297, 18.682], [4.586, 0.921, 24.862], [8.288, -0.184, 21.31], [5.929, 5.772, 18.847], [7.553, 7.753, 14.472], [2.635, 4.565, 19.402], [6.336, 8.945, 23.099], [8.089, 3.366, 24.902], [6.336, 0.973, 22.905], [6.334, 7.463, 24.478], [5.821, 8.482, 19.508], [8.233, 3.82, 19.405], [7.061, 0.358, 19.228], [4.585, 4.803, 23.37], [2.834, 8.942, 23.096], [10.025, 8.146, 20.05], [9.836, 0.968, 22.906], [7.814, 7.551, 20.835], [8.083, 6.169, 24.842], [9.927, 0.017, 18.982], [2.763, 1.114, 20.692], [0.966, 5.378, 21.349], [2.016, 7.254, 19.467], [4.584, 3.364, 24.903], [8.452, 8.787, 16.074], [1.18, 8.97, 19.402], [6.176, 6.479, 20.72], [4.46, 6.811, 15.53], [8.132, 7.65, 13.089], [4.322, 10.367, 15.345], [10.543, 0.3, 17.487], [5.039, 9.66, 16.574], [4.968, 3.951, 17.498], [0.445, 7.156, 14.2], [9.561, 7.156, 13.007], [3.126, 5.67, 15.867], [2.352, 3.383, 15.074], [4.72, -0.084, 17.797], [7.492, 4.424, 17.531], [4.948, 10.107, 21.231], [0.884, 5.479, 14.762], [8.334, 8.137, 17.872], [1.905, 4.788, 15.655], [9.421, 0.095, 16.499], [4.571, 8.972, 20.243], [1.1, 9.671, 17.507], [6.081, 5.011, 17.444], [6.535, 9.582, 16.202], [7.227, 6.652, 12.28], [0.728, 1.64, 17.405], [4.445, 8.216, 16.57], [10.128, 8.025, 15.447], [3.248, 9.577, 19.718]]}, "run_times": ["melt and quench of 2 cells with the learned potential PET-MAD, 64 runs (170 atoms): 2,314 to 6,516 s each on 4 vCPUs (AMD EPYC, Intel Xeon).", "r²SCAN relaxation, 128 runs (170 atoms): 113 to 1,440 s each on 16 vCPUs (AMD EPYC, Intel Xeon).", "HSE06 single point, 3 runs (170 atoms): 576 to 967 s each on 16 vCPUs (AMD EPYC, Intel Xeon)."]}